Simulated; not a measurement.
{"formula": "Hg2OsF8", "space_group": "P-1", "property": "refractive index and optical absorption", "method": {"name": "r²SCAN by independent particles, moved to HSE06's gap, without excitons, local fields, phonons or spin–orbit coupling", "program": "dft", "known_error": "We have no test on magnets, and in our tests on 54 other crystals with direct gaps over 1.2 eV, it missed the refractive index measured below the gap by 3% on average."}, "notes": ["Spin–orbit coupling, which is left out, may change the gap and this spectrum.", "The onsets share the error of HSE06's gap. In our one test on a magnet of a 4d or 5d metal HSE06's gap was about 2 eV wider than the measured one, and in 44 magnetic insulators of 3d metals it missed by 0.7 eV on average.", "The remaining notes are on the crystal's structure and ground state.", "The magnetic orders were compared without spin–orbit coupling, which is strong on Os, and can change which is lowest.", "r²SCAN can choose the wrong magnetic order, or give one to a crystal that really has none."], "caution": "Some of these results are doubtful; see the notes after them.", "values": {"refractive_index_at_long_wavelengths": 2.04, "electronic_permittivity": 4.17, "refractive_index_at_589_nm": 1.79, "refractive_index_at_589_nm_by_polarisation": {"at 28° from c": 1.85, "at 46° from b": 1.8, "nearly perpendicular to the bc plane": 1.97}, "birefringence_at_long_wavelengths": 0.675, "birefringence_at_589_nm": 0.172, "abbe_number": null, "onset_of_direct_absorption_at_1_per_μm_eV": 1.5, "onset_above_band_gap_eV": 0.07, "onset_of_direct_absorption_at_10_per_μm_eV": 1.61, "direct_absorption_at_589_nm_per_μm": 13, "efficiency_of_an_ideal_solar_cell_0.5_μm_thick_by_direct_absorption_percent": 30.1}, "structure": {"cell": {"a": 4.536, "b": 5.797, "c": 6.624, "alpha": 72.04, "beta": 83.4, "gamma": 77.36}, "sites": [["Hg", "2i", 0.1877, 0.6382, 0.6449], ["Os", "1a", 0, 0, 0], ["F", "2i", 0.1036, 0.986, 0.2843], ["F", "2i", 0.251, 0.6946, 0.9644], ["F", "2i", 0.2953, 0.1905, 0.8654], ["F", "2i", 0.288, 0.4115, 0.4122]], "relaxed_in": "r²SCAN", "starting_structure": "a calculated one from the Alexandria database"}, "ground_state": {"method": "r²SCAN", "program": "dft", "energy_above_hull_meV_per_atom": 26, "magnetic_order": "antiferromagnetic"}, "notes_on_the_results": {"notes": ["Every transition is moved up by 0.92 eV, which makes the least direct gap 1.50 eV, as in HSE06. The band gap in HSE06 is 1.43 eV, and without phonons nothing is absorbed between the two.", "The transition across r²SCAN's least direct gap is weak: its Kane energy 2|p|²/m is 0.32 eV, as a mean over polarisations. No transition at that point up to 3.0 eV higher has a mean Kane energy of 1 eV.", "Some polarisation reaches 1 per μm at 1.50 eV, and at 1.62 eV all of them do, a spread of 0.12 eV. The first polarisation lies at 35° from c and the last at 55° from b, 90° apart.", "Up to 8 eV, the mean ε₂, smoothed by 0.1 eV, has peaks of 3.4 at 1.8 eV, 0.83 at 4.5 eV and 2.8 at 6.5 eV.", "Light of 589 nm lies above the direct gap, so the index there is the real part of a complex one, which we haven't tested and which can change fast with the wavelength. The mean index doesn't rise from 656 nm to 486, where it is 2.03 and 1.71, so it has no Abbe number.", "Sunlight (AM1.5G) offers 31.7 mA/cm² above the band gap of 1.43 eV, of which a film 500 nm thick on a mirror, with no reflection at its front, absorbs 28.9 by direct transitions. With only the radiative loss of a perfect absorber with that gap, a film's efficiency would be 30.1%. That is as uncertain as the absorption near the edge.", "The shift exceeds the gap that it corrects, so the strength of the absorption near the edge is uncertain. Where that absorption is strong, the index is uncertain too, even at long wavelengths. In a magnet one shift for all transitions is crude, and those within an ion's own shell, which colour many such crystals, are missing. If p, d or f levels of Hg and Os form a band edge, spin–orbit coupling mixes them, which can brighten a weak or forbidden transition, though not one that parity forbids, and can shrink the spread between polarisations.", "The remaining notes are on the crystal's structure and ground state.", "Without a U, the gap in r²SCAN of a compound with moments on an open d shell can be several times too narrow.", "By the formula's charges, its Os has four 5d electrons, and in an octahedron spin–orbit coupling usually leaves such an ion with no moment (J = 0). So the real crystal may well have no moments on Os, and no order of them. In our tests K₂OsBr₆ and Ba₂YIrO₆ kept their moments even with the coupling, though both are really non-magnetic (Warzanowski et al., doi:10.1103/PhysRevB.108.125120, 2023; and Hammerath et al., arXiv:1707.06027, 2017)."]}, "run_times": {"this_property": ["HSE06 single point with band energies (22 atoms, 24 k-points, bands at 8 k-points, spin-polarised): 28 s on 16 vCPUs (AMD EPYC).", "r²SCAN single point with independent-particle optics (22 atoms, 140 k-points, 191 bands, k·p interpolation between the k-points, spin-polarised): 89 s on 16 vCPUs (Intel Xeon).", "r²SCAN single point with independent-particle optics (22 atoms, 140 k-points, 1 k-point for the optics, 39 empty bands, spin-polarised): 38 s on 16 vCPUs (AMD EPYC).", "Together these used 41 vCPU-minutes."]}}